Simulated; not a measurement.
{"series": "Metals at charge +1 in amorphous Ga₂O₃", "what_changes": "the metal", "about": "These values are gathered from the members' own records, and the series may have further members that aren't given here. A pair of members is compared in the methods that have both. The methods disagree on it if two put it in opposite orders, each by more than any stated margin, and it's otherwise too close to tell if one is within that margin. Signs are counted likewise. A percentage is null where the mean size is within the margin. Agreement between methods doesn't show that they're right.", "quantities": [{"quantity": "the barrier to moving 10 Å from the lowest site, in eV", "methods_and_checks": ["Plane-wave PAW DFT, at Γ, as means over one to four periodic amorphous cells. The cells were quenched by a learned potential, or built by bond switching with an assumed chemistry and annealed by one, and then relaxed by DFT. r²SCAN found the structures. The other methods are single points at its lowest sites and its one or two highest tops, and may themselves prefer others. DD-PBE0 is PBE0 with 1/ε∞ of exact exchange. The guest is one added atom, and a charge is the whole cell's. The barriers missed their check, as singly charged ions' barriers in SiO₂ and As₂Se₃ were about a quarter too low, and most other films and charges are unchecked. Cells scatter by about 20%, and barriers over 2.8 eV are usually too high, as lower chains are missed."], "members": [{"member": "Li", "note": "r²SCAN's cells give 2.16 and 1.59.", "r²SCAN": 1.87, "r²SCAN+rVV10": 1.86, "PBEsol": 1.72, "HSE06": 1.92, "DD-PBE0": 1.95}, {"member": "Na", "note": "r²SCAN's cells give 2.84 and 1.93.", "r²SCAN": 2.39, "r²SCAN+rVV10": 2.39, "PBEsol": 2.23, "HSE06": 2.42, "DD-PBE0": 2.43}, {"member": "Al", "note": "r²SCAN's cells give 3.67 and 3.33. Some have doubts on their state or path.", "r²SCAN": 3.5, "r²SCAN+rVV10": 3.45, "PBEsol": 3.16, "HSE06": 3.66, "DD-PBE0": 3.76}, {"member": "K", "note": "r²SCAN's cells give 4.19 and 2.32. Some have doubts on their state or path.", "r²SCAN": 3.25, "r²SCAN+rVV10": 3.25, "PBEsol": 3.09, "HSE06": 3.25, "DD-PBE0": 3.25}, {"member": "Cu", "note": "r²SCAN's cells give 2.79 and 1.64. Some have doubts on their state or path.", "r²SCAN": 2.21, "r²SCAN+rVV10": 2.2, "PBEsol": 2.07, "HSE06": 2.25, "DD-PBE0": 2.29}, {"member": "Rb", "note": "r²SCAN's cells give 5.29 and 3.73. Some have doubts on their state or path.", "r²SCAN": 4.51, "r²SCAN+rVV10": 4.51, "PBEsol": 4.15, "HSE06": 4.5, "DD-PBE0": 4.51}, {"member": "Ag", "note": "r²SCAN's cells give 3.31 and 2.58.", "r²SCAN": 2.95, "r²SCAN+rVV10": 2.94, "PBEsol": 2.66, "HSE06": 3.11, "DD-PBE0": 3.2}, {"member": "Cs", "note": "r²SCAN's cells give 6.16 and 6.50. Some have doubts on their state or path.", "PBEsol": 5.88, "HSE06": 6.18, "DD-PBE0": 6.19}, {"member": "Ta", "note": "r²SCAN's cells give 5.79 and 5.13. Some have doubts on their state or path.", "r²SCAN": 5.46, "r²SCAN+rVV10": 5.42, "PBEsol": 5.2, "HSE06": 5.49, "DD-PBE0": 5.53}, {"member": "Au", "note": "r²SCAN's cells give 4.09 and 2.84. Some have doubts on their state or path.", "r²SCAN": 3.47, "r²SCAN+rVV10": 3.44, "PBEsol": 3.18, "HSE06": 3.57, "DD-PBE0": 3.64}, {"member": "Tl", "note": "r²SCAN's cells give 4.93 and 2.65. Some have doubts on their state or path.", "r²SCAN": 3.79, "r²SCAN+rVV10": 3.76, "PBEsol": 3.33, "HSE06": 3.88, "DD-PBE0": 3.96}]}]}